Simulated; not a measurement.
{"formula": "V4NiAuC2", "space_group": "P-6m2", "property": "magnetocrystalline anisotropy and orbital moments", "method": {"name": "r²SCAN with spin–orbit coupling, in the projected form, by second variation, summed by tetrahedra", "program": "dft", "known_error": "On 20 ferromagnetic metals in our tests, given their measured structures and orders, it had the measured easy direction for 16 and the anisotropy constant within a factor of two for 10, but another order can reverse its sign. r²SCAN has no unique form for spins that can tilt. On 60 random magnets with small cells, in the DFT code but with smearing, older PAW data and coarser k-meshes, the spin–orbit part in its multicollinear form, which we trust less, differed from the projected form's by a median of 21%, and had the other sign for 6. In the projected form, second variation came within 10% of self-consistent runs for 56 of the 58 of those that had both."}, "notes": ["With so heavy an element, second variation can be a third off a self-consistent result.", "The anisotropy is for 0 K, and includes the dipolar energy. We haven't tested the orbital moments against measurements."], "caution": "The crystal's structure or ground state is in some doubt; see the notes after the results.", "structure": {"cell": {"a": 2.887, "c": 12.833}, "sites": [["V", "2g", 0, 0, 0.3234], ["V", "2h", "1/3", "2/3", 0.1509], ["Ni", "1a", 0, 0, 0], ["Au", "1d", "1/3", "2/3", 0.5], ["C", "2i", "2/3", "1/3", 0.238]], "relaxed_in": "r²SCAN", "starting_structure": "a calculated one from the Open Quantum Materials Database"}, "values": {"anisotropy_constant_MJ_per_m3": -0.11, "anisotropy_energy_meV_per_magnetic_atom": -0.062, "easy_plane_at_right_angles_to": "c", "direction_is_clear_of_the_k_point_error": true, "orbital_moments_μB": {"spins along c": {"Ni": 0.014}, "spins along a": {"Ni": 0.018}}}, "ground_state": {"method": "r²SCAN", "program": "dft", "energy_above_hull_meV_per_atom": 83, "magnetic_order": "ferromagnetic", "kind_of_order_is_decided_in_this_method": false}, "notes_on_the_results": {"notes": ["Spin–orbit coupling is added to the collinear state by second variation. In r²SCAN the spin moments within atomic spheres are Ni 0.25 μB.", "The spins lie in the plane at right angles to c. Along c they cost 0.062 meV per magnetic atom more, so K = −0.107 MJ/m³, to within about 0.019 from the k-points and how they are summed.", "In meV per magnetic atom, the energy along a less that along c is made of −0.065 from spin–orbit coupling in second variation with smearing, +0.004 from removing the smearing and −0.001 from the dipolar fields between the atoms (without a sample's shape). Half the change in each element's spin–orbit energy is V −0.009, Ni −0.049, Au −0.004, C +0.000. That splits what two elements cause together equally between them, and would add up to the first part if second order were exact.", "Orbital moments are means over a site's atoms, projected on orthogonalised (Löwdin) atomic orbitals, in second variation, and positive where parallel to the atom's spin.", "The dipolar part is summed over the spin density of the run without spin–orbit coupling. It leaves out each atom's field on itself, taking an atom to be all the points that lie nearest to it.", "In its projected form, r²SCAN sees the spin density only along the direction that is being tested, so a tilt of the spins away from that direction has no exchange field.", "The finest k-mesh has 13,689 points. The directions' energies are summed on it by tetrahedra, which have no smearing but converge more slowly with the k-mesh. The density, the spin and orbital moments and the elements' shares have a Gaussian smearing of 0.1 eV. The PAW data and the cutoff, of 528 eV, are the defaults of the DFT code.", "The remaining notes are on the crystal's structure and ground state.", "The magnetic order is undecided, since the lowest states are too close to rank with confidence. DFT often gives a metal weak moments that the real one lacks, so this one's may not be real."]}, "run_times": {"this_property": ["r²SCAN single point (8 atoms, 507 k-points, spin-polarised): 13 s on 4 vCPUs (Intel Xeon).", "NumPy and SciPy, dipolar sum over the spin density: 2 s on 4 vCPUs (Intel Xeon).", "r²SCAN single point with force-theorem magnetic anisotropy, continued from the converged state, 2 runs (8 atoms, 507 k-points, spin-polarised): 98 s (4,056-point k-mesh for the non-self-consistent bands) and 3.7 min (13,689-point k-mesh for the non-self-consistent bands) on 4 vCPUs (Intel Xeon).", "Together these used 22 vCPU-minutes."]}}